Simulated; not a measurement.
{"formula": "PbMn5Cl12", "space_group": "C2/m", "property": "effective masses", "method": {"name": "r²SCAN+U+rVV10 without spin–orbit coupling or phonons, as the bare bands' conductivity masses, averaged over each edge's carriers at 300 K", "program": "The DFT code and BoltzTraP2 26.3.1"}, "notes": ["The layers lie in the ab plane.", "A carrier's mass is the harmonic mean over directions.", "The distance to the next band is the least at one k-point, among the states within 0.1 eV of the edge.", "A density-of-states mass is that of one band with both spins which would hold as many carriers.", "Spin–orbit coupling on its heavy atoms can change the masses markedly.", "The moments are held in their order, which a real crystal may have lost at 300 K. Another order, even of nearly the same energy, can halve or double a heavy mass.", "Values are capped at 50 mₑ. A heavier mass is only rough, and the interpolation's noise can make it far too light.", "The calculated cell is nearly 3 copies of a smaller one. That folds the bands, so the next band can be the same one, brought from another wavevector.", "These masses can depend strongly on the U, and with the same U two codes differed by a quarter in one of our tests. Real carriers in such a crystal may hop as small polarons, which are left out.", "The remaining notes are on the crystal's structure and ground state.", "In our tests on five chlorides and bromides, the gap in r²SCAN with a U was up to 1.5 eV too narrow.", "With spin–orbit coupling a gap in r²SCAN+U+rVV10 is usually too narrow, so it needn't be nearer the real one than the gap without.", "r²SCAN+U+rVV10 can choose the wrong magnetic order, or give one to a crystal that really has none."], "caution": "Some of these results are doubtful; see the notes after them.", "values": {"electron_mass_mₑ": 2.1, "electron_masses_by_direction_mₑ": {"along b": 1.4, "along a": 1.4, "normal to the ab plane": "over 50"}, "electron_mass_within_layers_mₑ": 1.4, "electron_density_of_states_mass_mₑ": 3.8, "effective_density_of_conduction_states_at_300_K_per_cm3": 1.9e+20, "distance_to_the_next_conduction_band_of_its_spin_eV": 0.0, "distance_to_the_conduction_bottom_of_the_other_spin_eV": 0.28, "hole_mass_mₑ": 7.1, "hole_masses_by_direction_mₑ": {"along b": 4.8, "along a": 4.8, "normal to the ab plane": "over 50"}, "hole_mass_within_layers_mₑ": 4.8, "hole_density_of_states_mass_mₑ": 6.8, "effective_density_of_valence_states_at_300_K_per_cm3": 4.4e+20, "distance_to_the_next_valence_band_of_its_spin_eV": 0.0, "distance_to_the_valence_top_of_the_other_spin_eV": 0.12}, "structure": {"cell": {"a": 6.564, "b": 11.368, "c": 11.807, "beta": 100.68}, "sites": [["Pb", "2a", 0, 0, 0], ["Mn", "2d", 0, 0.5, 0.5], ["Mn", "4g", 0, 0.3333, 0], ["Mn", "4h", 0, 0.1664, 0.5], ["Cl", "4i", 0.1263, 0, 0.3821], ["Cl", "4i", 0.33, 0, 0.8729], ["Cl", "8j", 0.1288, 0.3338, 0.3849], ["Cl", "8j", 0.2286, 0.1862, 0.1271]], "relaxed_in": "r²SCAN+U+rVV10 (U = 1.7 eV on Mn)", "starting_structure": "a calculated one from the Alexandria database"}, "ground_state": {"method": "r²SCAN+U+rVV10", "program": "dft", "energy_above_hull_meV_per_atom": 31, "magnetic_order": "ferrimagnetic", "kind_of_order_is_decided_in_this_method": false}, "notes_on_the_results": {"notes": ["Electrons: 1.38 mₑ along b, 1.40 along a and 69 normal to the ab plane, with a harmonic mean of 2.07. Within the layers the mass runs from 1.38 mₑ along b to 1.40 along a, with a harmonic mean of 1.39. Their density-of-states mass, that of one band with both spins which would hold as many carriers as all their valleys do, is 3.84 mₑ. At the edge's own wavevector, the next band of its spin lies 0.46 eV higher. Among the states within 0.1 eV of the edge, that vertical distance falls to zero. The other spin's edge lies about 0.28 eV higher.", "Holes: 4.75 mₑ along b, 4.76 along a and over 520 normal to the ab plane, with a harmonic mean of 7.10. Within the layers the mass runs from 4.75 mₑ along b to 4.76 along a, with a harmonic mean of 4.75. Their density-of-states mass, that of one band with both spins which would hold as many carriers as all their valleys do, is 6.80 mₑ. At the edge's own wavevector, the next band of its spin lies 0.25 eV lower. Among the states within 0.1 eV of the edge, that vertical distance falls to zero. The other spin's edge lies about 0.12 eV lower.", "The remaining notes are on the crystal's structure and ground state.", "The magnetic order is undecided, since the lowest states are too close to rank with confidence."], "on_the_method": {"known_error": "We have no test on magnets or on bands as narrow as its holes', whose masses depend strongly on the functional and the U, and whose real carriers often hop as small polarons."}}, "run_times": {"this_property": ["r²SCAN+U+rVV10 single point with band energies, 6 runs (18 atoms, 96 k-points, spin-polarised): from 24 s (bands at 18 k-points) to 2.1 min (bands at 320 k-points) on 16 vCPUs (Intel Xeon), summing to 7.7 min.", "BoltzTraP2, band interpolation and Boltzmann transport (18 atoms, 18 bands, 563 irreducible k-points): 30 s on 4 vCPUs (AMD EPYC).", "Together these used 2.1 vCPU-hours."]}}